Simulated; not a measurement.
{"formula": "FePd7Cu4", "space_group": "P-3m1", "property": "plasma frequency and Fermi velocity", "method": {"name": "r²SCAN", "program": "The DFT code and BoltzTraP2 26.3.1", "known_error": "In our tests on 28 metals, its plasma frequencies missed the measured ones by 13% in the median and were mostly too high, most of all in the magnets Fe and FeSn, at 1.7 and 2.6 times the measured."}, "notes": ["BoltzTraP2 interpolated the bands from 10493 irreducible k-points. The sums over the Fermi surface are at 300 K, without spin–orbit coupling. The plasma frequency is Drude's, unscreened. All electrons are taken to have one mean free path λ, which isn't calculated. Correlations that make electrons heavier are left out.", "These are the figures of the magnetic order that is given, and can change much with that order.", "The remaining notes are on the crystal's structure and ground state.", "r²SCAN puts the magnetic metals Cr, Fe and Co too low in energy beside many of their compounds, so one that has been made can seem unstable, most of all where that element is among its competing phases.", "r²SCAN can give a metal moments that are too large, or that the real one lacks, and can choose the wrong order."], "caution": "The crystal's structure or ground state is in some doubt; see the notes after the results.", "structure": {"cell": {"a": 4.261, "c": 10.454}, "sites": [["Fe", "1a", 0, 0, 0], ["Pd", "1b", 0, 0, 0.5], ["Pd", "2c", 0, 0, 0.2377], ["Pd", "2d", "1/3", "2/3", 0.0791], ["Pd", "2d", "1/3", "2/3", 0.3464], ["Cu", "2d", "1/3", "2/3", 0.591], ["Cu", "2d", "1/3", "2/3", 0.8282]], "relaxed_in": "r²SCAN", "starting_structure": "a calculated one from the Alexandria database"}, "values": {"plasma_frequency_eV": 2.87, "rms_fermi_velocity_1e5_m_per_s": 2.97, "resistivity_times_mean_free_path_1e-16_ohm_m2": 20.7, "lowest_plasma_frequency_eV": 2.36, "highest_plasma_frequency_eV": 3.09, "resistivity_times_mean_free_path_along_best_axis_1e-16_ohm_m2": 18.2, "resistivity_times_mean_free_path_along_worst_axis_1e-16_ohm_m2": 28.6}, "ground_state": {"method": "r²SCAN", "program": "dft", "energy_above_hull_meV_per_atom": 48, "magnetic_order": "antiferromagnetic", "kind_of_order_is_decided_in_this_method": false}, "notes_on_the_results": {"notes": ["The plasma frequency is 3.09 eV in the ab plane and 2.36 along c, with a root mean square of 2.87. On their own k-mesh, these sums have 0.49 states per eV and atom at the Fermi level.", "The resistivity times λ is 18.2 × 10⁻¹⁶ Ω m² in the ab plane and 28.6 along c, with a harmonic mean of 20.7.", "The remaining notes are on the crystal's structure and ground state.", "The magnetic order is undecided, since the lowest states are too close to rank with confidence."]}, "run_times": {"this_property": ["r²SCAN single point with band energies, 106 runs (24 atoms, 288 k-points, spin-polarised): from 60 s (bands at 108 k-points) to 5.5 min (bands at 191 k-points) on 16 vCPUs, summing to 4.1 h.", "BoltzTraP2, band interpolation and Boltzmann transport, 5 runs (24 atoms, 30 bands): from 7 s (38 irreducible k-points) to 38 s (1,496 irreducible k-points) on 4 vCPUs (AMD EPYC), summing to 78 s.", "BoltzTraP2, band interpolation and Boltzmann transport, 2 runs (24 atoms, 30 bands): 89 s (4,247 irreducible k-points) and 13 min (10,493 irreducible k-points) on 32 vCPUs.", "Together these used 73 vCPU-hours."]}}